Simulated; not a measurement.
{"formula": "Ca2ZnWN4", "space_group": "Pmn2_1", "property": "relaxed structure and formation energy", "method": {"name": "r²SCAN", "program": "dft", "known_error": "On compounds other than oxides and halides in our tests, it missed measured formation enthalpies by 0.06 eV per atom and volumes by 1.6% on average. Its competing phases and elements may have used any of our builds. Put on one zero, their energies agreed within 0.13 meV per atom in nine of ten, but about one magnetic run in fifty ended in another state."}, "notes": ["A learned potential took the relaxation's first steps, and DFT finished it. No distortion of lower symmetry was looked for, except any that an order of spins or orbitals brings, so the crystal may be unstable against one.", "The values with spin–orbit coupling rest on a further run, with no atom moved. All the others leave it out.", "The hull is built from a list of measured and predicted phases of these elements, in the same method. Most of those were relaxed by a learned potential and then loosely by DFT, which in a few left the potential's cell as it was.", "In our tests the cohesive energies of 22 transition metals missed by 0.4 eV per atom on average, and a compound carries its elements' errors in proportion.", "A label such as N1 counts that element's sites, in the structure's order.", "The formation energy is relative to fcc Ca, hcp Zn, bcc W and N₂ molecules.", "The gap in r²SCAN is typically 20 to 30% too narrow, by our tests."], "caution": "Some of these results are doubtful; see the notes after them.", "structure": {"cell": {"a": 6.98, "b": 6.327, "c": 5.475}, "sites": [["Ca", "4b", 0.2477, 0.1827, 0], ["Zn", "2a", 0, 0.3376, 0.4849], ["W", "2a", 0, 0.6608, 0.9805], ["N", "2a", 0, 0.3963, 0.1231], ["N", "2a", 0, 0.6231, 0.6468], ["N", "4b", 0.2292, 0.8104, 0.0544]], "relaxed_in": "r²SCAN", "before_relaxation": {"source": "a calculated one from the Alexandria database", "space_group": "Pmn2_1", "cell": {"a": 7.05, "b": 6.351, "c": 5.547}, "sites": [["Ca", "4b", 0.2482, 0.1835, 0], ["Zn", "2a", 0, 0.3374, 0.4859], ["W", "2a", 0, 0.6618, 0.9827], ["N", "2a", 0, 0.395, 0.124], ["N", "2a", 0, 0.6249, 0.6494], ["N", "4b", 0.2286, 0.8117, 0.0584]]}}, "values": {"formation_energy_eV_per_atom": -0.953, "energy_above_hull_meV_per_atom": 58, "cohesive_energy_eV_per_atom": 5.05, "band_gap_eV": 2.65, "gap_is_direct": false, "least_direct_gap_eV": 2.76, "density_g_per_cm3": 5.29, "volume_Å3_per_atom": 15.11, "magnetic_order": "none", "formation_energy_with_spin_orbit_eV_per_atom": -0.947, "band_gap_with_spin_orbit_eV": 2.64, "least_direct_gap_with_spin_orbit_eV": 2.75, "dimensions_of_bonding": 3, "is_polar": true, "nearest_neighbours_Å": {"W–N": 1.84, "Zn–N": 2.01, "Ca–N": 2.29}, "neighbours": {"Ca": "5 N (4 at 2.29 to 2.45 and 1 at 3.04 Å)", "Zn": "4 N (1 at 2.01, 1 at 2.02 and 2 at 2.14 Å) [ZnN₄ tetrahedron, angles 105 to 124°]", "W": "4 N (1 at 1.84, 1 at 1.85 and 2 at 1.90 Å) [WN₄ tetrahedron, angles 106 to 115°]", "N1": "1 W at 1.85 Å, 1 Zn at 2.02 Å (W–N–Zn 126°) and 2 Ca at 2.30 Å", "N2": "1 W at 1.84 Å, 1 Zn at 2.01 Å (W–N–Zn 124°) and 2 Ca at 2.29 Å", "N3": "1 W at 1.90 Å, 1 Zn at 2.14 Å and 3 Ca (1 at 2.38, 1 at 2.45 and 1 at 3.04 Å)"}, "shortest_distances_of_other_pairs_Å": {"Ca–Zn": 3.32, "Ca–W": 3.32, "Zn–W": 3.4, "Ca–Ca": 3.46}, "lowest_mixture_of_other_formulas": [{"formula": "Ca3WN4", "space_group": "Pmn2_1", "share_of_atoms": 0.667, "formation_energy_eV_per_atom": -1.278, "structure_is_from": "OQMD"}, {"formula": "Zn3WN4", "space_group": "Pmn2_1", "share_of_atoms": 0.333, "formation_energy_eV_per_atom": -0.42, "structure_is_from": "the Materials Project"}], "energy_above_that_mixture_meV_per_atom": 39}, "notes_on_the_results": {"notes": ["In a separate calculation of its elastic constants at 0 K, a strain lowered the structure's energy, so it came out mechanically unstable. These values are for it undistorted.", "Through its 5 N, Ca shares edges with 2 Ca, 1 Zn and 1 W, and corners with 4 Ca (Ca–N–Ca 98 to 173°), 3 Zn and 3 W. Through its 4 N, Zn shares edges with 2 Ca, and corners with 6 Ca and 4 W. Through its 4 N, W shares edges with 2 Ca, and corners with 6 Ca and 4 Zn.", "The crystal lies 58 meV per atom above another structure of this formula, one from our own calculations in space group P2_1/m. That structure has a formation energy of −1.011 eV per atom and 13.5 Å³ per atom, and is listed with 16 atoms in its primitive cell. On its own mesh of k-points, that structure's gap is 2.1 eV in r²SCAN.", "No moments survive from a start with parallel spins.", "The band gap is indirect, from the zone-boundary point k = (0.5, 0.5, 0) to a point near k = (0, 0.12, 0). The least direct gap lies at a point near k = (0, 0.13, 0). Here k is in the reciprocal axes of the conventional cell."]}, "run_times": {"relaxation_and_ground_state": ["r²SCAN single point, 3 runs (16 atoms): from 11 s (36 k-points) to 33 s (48 k-points, spin-polarised) on 4 vCPUs (AMD EPYC), summing to 69 s.", "r²SCAN relaxation (16 atoms, 48 k-points, 6 steps): 32 s on 4 vCPUs (AMD EPYC).", "r²SCAN single point with band energies (16 atoms, 48 k-points, bands at 72 k-points): 17 s on 16 vCPUs (AMD EPYC).", "r²SCAN single point with band energies (16 atoms, 48 k-points, bands at 22 k-points): 21 s on 4 vCPUs (AMD EPYC).", "r²SCAN+SOC single point with band energies (16 atoms, 36 k-points, bands at 16 k-points): 21 s on 16 vCPUs (AMD EPYC).", "Together these used 18 vCPU-minutes."]}}